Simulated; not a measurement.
{"formula": "Ni9Al2Sb", "space_group": "P4/mmm", "property": "plasma frequency and Fermi velocity", "method": {"name": "r²SCAN", "program": "The DFT code and BoltzTraP2 26.3.1", "known_error": "In our tests on 28 metals, its plasma frequencies missed the measured ones by 13% in the median and were mostly too high, most of all in the magnets Fe and FeSn, at 1.7 and 2.6 times the measured."}, "notes": ["BoltzTraP2 interpolated the bands from 525 irreducible k-points. The sums over the Fermi surface are at 300 K, without spin–orbit coupling. The plasma frequency is Drude's, unscreened. All electrons are taken to have one mean free path λ, which isn't calculated. Correlations that make electrons heavier are left out.", "These are the figures of the magnetic order that is given, and can change much with that order."], "caution": "The crystal's structure or ground state is in some doubt; see the notes after the results.", "structure": {"cell": {"a": 3.589, "c": 10.705}, "sites": [["Ni", "1a", 0, 0, 0], ["Ni", "2e", 0, 0.5, 0.5], ["Ni", "2g", 0, 0, 0.3376], ["Ni", "4i", 0, 0.5, 0.1772], ["Al", "2h", 0.5, 0.5, 0.3404], ["Sb", "1c", 0.5, 0.5, 0]], "relaxed_in": "r²SCAN", "starting_structure": "a calculated one from the Alexandria database"}, "values": {"plasma_frequency_eV": 1.97, "rms_fermi_velocity_1e5_m_per_s": 1.92, "resistivity_times_mean_free_path_1e-16_ohm_m2": 29.0, "lowest_plasma_frequency_eV": 1.26, "highest_plasma_frequency_eV": 2.24, "resistivity_times_mean_free_path_along_best_axis_1e-16_ohm_m2": 21.8, "resistivity_times_mean_free_path_along_worst_axis_1e-16_ohm_m2": 85.5}, "ground_state": {"method": "r²SCAN", "program": "dft", "energy_above_hull_meV_per_atom": 7, "magnetic_order": "antiferromagnetic", "kind_of_order_is_decided_in_this_method": false}, "notes_on_the_results": {"notes": ["The plasma frequency is 2.24 eV in the ab plane and 1.26 along c, with a root mean square of 1.97. On their own k-mesh, these sums have 0.46 states per eV and atom at the Fermi level.", "The resistivity times λ is 21.8 × 10⁻¹⁶ Ω m² in the ab plane and 85.5 along c, with a harmonic mean of 29.0.", "The remaining notes are on the crystal's structure and ground state.", "The magnetic order is undecided, since the lowest states are too close to rank with confidence. DFT often gives a metal weak moments that the real one lacks, so this one's may not be real."]}, "run_times": {"this_property": ["r²SCAN single point with band energies, 12 runs (24 atoms, 392 k-points, spin-polarised): from 63 s (bands at 100 k-points) to 2.1 min (bands at 160 k-points) on 16 vCPUs, summing to 18 min.", "BoltzTraP2, band interpolation and Boltzmann transport, 4 runs (24 atoms, 40 bands): from 6 s (45 irreducible k-points) to 9 s (525 irreducible k-points) on 4 vCPUs (AMD EPYC), summing to 29 s.", "Together these used 4.8 vCPU-hours."]}}